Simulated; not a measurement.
{"property": "how strain changes a hop's barrier", "host": "fcc Rh", "formula": "Rh", "defect": "an interstitial He", "symbol": "He_i", "method": "Plane-wave PAW DFT, in a supercell of 108 sites with 4×4×4 k-points, Methfessel–Paxton smearing of 0.2 eV and the defect's own symmetry, at 0 K and without vibrations, dispersion or spin–orbit coupling. The starts are the lowest form and the highest saddle of the lowest path for long-range travel that a search with elastic bands had found in r²SCAN, without strain and with an older build. PBEsol relaxed the atoms to 0.005 eV/Å without strain, and to 0.01 at each strain of the series. The saddle, to twice those forces, came from a minimum-mode search on 2×2×2 k-points that tested its curvature and order once but not its ends, and was mostly followed by relaxations across that mode and our own Newton steps along it. r²SCAN and RPBE each moved the atoms again, without strain. Each method has its own lattice and elastic constants, and its cutoff's middle is 390 eV in PBEsol, 450 eV in r²SCAN and 390 eV in RPBE. Each relaxed cell was searched for lower electronic states of that symmetry. A strained one starts from the unstrained structure and magnetic order, so another form may come lower under strain. Dipoles come from the stress less the perfect supercell's, averaged over the defect's own symmetry.", "known_error": "This kind missed its check against measurements. The main methods missed five measured migration volumes, all small and four of them in metals, by 93% of their mean size on average, and one in its sign. PBEsol came within 15% on average of ten activation volumes of diffusion in Cu, Ag, Au and Al, but those are mostly the vacancy's formation. Five interstitials' anisotropies at rest in bcc metals came within 4% on average, though four were measured only as one range. No compound or saddle's anisotropy was checked. The k-mesh suits the barrier and the migration volume, in which its error mostly cancels, but is coarse for each state's own relaxation volume and dipole. ", "definitions": "Strain and stress are positive in tension. The conventional cell's a lies along x and its b in the plane of x and y, and tensors are listed as xx, yy, zz, yz, xz and xy. The elastic dipole is minus the formation energy's slope in the strain, with the atoms' chemical potentials fixed. The relaxation volume is that energy's slope in the pressure, where 1 Å³ is 6.24 meV/GPa. It's the crystal's change of volume at a fixed number of sites. An atom's listed neighbours are only its nearest, and may leave out bonds that are over about a tenth longer. The barrier is the saddle's energy over the lowest form's, which needn't lie beside it, and leaves out the defect's formation. The migration dipole is the saddle's less the mean over the lowest form's orientations, and a positive migration volume means that pressure raises the barrier. Under biaxial strain the crystal is a film on the named plane with a free face, and under uniaxial stress a bar along the named direction with free sides, both by linear elasticity. Slopes are for the printed orientation under each equivalent plane or direction. The series takes at each sign the one that lowers the energy most, as if the defect could turn, and does so for the form and the saddle separately, so it gives the easiest copy of this hop, which needn't be enough for long-range travel. The barrier's slopes hold only while a strain splits the lowest form's orientations by less than kT.", "notes": ["At a biaxial strain of -2% in PBEsol, the saddle may have changed its form, as an atom moved 0.31 Å.", "At a biaxial strain of +2% in PBEsol, the saddle may have changed its form, as an atom moved 0.54 Å."], "host_crystal": {"space_group": "Fm-3m", "a_b_c_Å": {"PBEsol": [3.78, 3.78, 3.78], "r²SCAN": [3.8, 3.8, 3.8], "RPBE": [3.853, 3.853, 3.853]}, "volume_per_atom_Å3": {"PBEsol": 13.5, "r²SCAN": 13.72, "RPBE": 14.3}, "bulk_modulus_GPa": {"PBEsol": 296, "r²SCAN": 282, "RPBE": 239}, "elastic_constants_in_PBEsol_GPa": {"C11": 473, "C12": 208, "C44": 214}}, "lowest_form": {"structure_in_PBEsol": {"point_group_within_0.04_Å": "3m", "in_words": "One He lies between the sites, with 3 Rh at 1.79 Å.", "nearest_atoms_Å": ["He 0.00 0.00 0.00", "Rh -0.44 1.68 0.44", "Rh 1.68 -0.44 0.44", "Rh -0.44 -0.44 -1.68"]}, "Bader_charges_and_volumes_in_PBEsol": "He -0.09 e and 2.9 Å³", "elastic_dipole_eV": {"PBEsol": [12.6, 12.6, 12.6, 1.3, 1.3, -1.3], "r²SCAN": [13.1, 13.1, 13.1, 1.4, 1.4, -1.4], "RPBE": [12.3, 12.3, 12.3, 1.3, 1.3, -1.3]}, "relaxation_volume_Å3": {"PBEsol": 6.8, "r²SCAN": 7.4, "RPBE": 8.3}}, "saddle": {"structure_in_PBEsol": {"point_group_within_0.04_Å": "mm2", "in_words": "One He lies between the sites, with 2 Rh at 1.70 Å and 2 Rh at 2.03 Å.", "nearest_atoms_Å": ["He 0.00 0.00 0.00", "Rh -1.12 0.63 -1.12", "Rh 1.12 0.63 1.12", "Rh 1.00 -1.45 -1.00", "Rh -1.00 -1.45 1.00"]}, "Bader_charges_and_volumes_in_PBEsol": "He -0.09 e and 3.0 Å³", "elastic_dipole_eV": {"PBEsol": [14.6, 13.6, 14.6, 0.0, 4.8, 0.0], "r²SCAN": [14.6, 14.2, 14.6, 0.0, 2.8, 0.0], "RPBE": [14.2, 13.2, 14.2, 0.0, 5.2, 0.0]}, "relaxation_volume_Å3": {"PBEsol": 7.7, "r²SCAN": 8.2, "RPBE": 9.3}}, "hop": {"largest_moves_between_its_ends": "He by (1.2, -0.7, -1.2) Å", "barrier_eV": {"PBEsol": 0.21, "r²SCAN": 0.13, "RPBE": 0.15}, "migration_dipole_eV": {"PBEsol": [2.0, 1.0, 2.0, 0.0, 4.8, 0.0], "r²SCAN": [1.5, 1.2, 1.5, 0.0, 2.8, 0.0], "RPBE": [1.9, 0.9, 1.9, 0.0, 5.2, 0.0]}, "migration_volume_Å3": {"PBEsol": 0.9, "r²SCAN": 0.8, "RPBE": 1.0}, "slopes_of_the_barrier": {"meV_per_%_of_biaxial_strain": {"(1 1 1), (1 -1 1)": {"PBEsol": 24, "r²SCAN": 9, "RPBE": 30}, "(1 -1 -1), (1 1 -1)": {"PBEsol": -74, "r²SCAN": -49, "RPBE": -76}}, "meV_per_%_of_strain_under_uniaxial_stress": {"[1 0 0], [0 0 1]": {"PBEsol": -11, "r²SCAN": -7, "RPBE": -11}, "[0 1 0]": {"PBEsol": 2, "r²SCAN": -2, "RPBE": 3}}}, "classical_rates_with_an_assumed_prefactor_of_1e13_per_s": {"at_400_°C": "A method's barrier is under 3 kT, so such a rate doesn't apply."}}, "agreement_of_the_methods": "Each of the defect's volumes and slopes has 3 methods. Of the 6 that aren't close to zero, they agree on every sign, and their range is a median 30% of the largest size.", "series_in_PBEsol": {"hydrostatic_pressure": {"volume_change_%": [-1.5, 0.0, 1.5], "pressure_GPa": [4.63, 0.0, -4.26], "lowest_form": {"mean_distance_from_He_to_its_3_nearest_Rh_Å": [1.779, 1.789, 1.8]}, "saddle": {"mean_distance_from_He_to_its_2_nearest_Rh_Å": [1.7, 1.7, 1.702]}, "barrier_eV": [0.232, 0.206, 0.18]}, "biaxial_strain_on_(1 1 1)_unless_another_is_named": {"strain_%": [-2.0, -1.0, 0.0, 1.0, 2.0], "stress_GPa": [-14.8, -6.96, 0.0, 6.14, 11.53], "volume_change_per_unit_strain": 1.47, "lowest_form": {"plane": ["(1 1 1)", "(1 1 1)", null, "(1 1 -1)", "(1 1 -1)"], "mean_distance_from_He_to_its_3_nearest_Rh_Å": [1.777, 1.782, 1.789, 1.802, 1.821]}, "saddle": {"plane": ["(1 1 1)", "(1 1 1)", null, "(1 -1 -1)", "(1 -1 -1)"], "mean_distance_from_He_to_its_2_nearest_Rh_Å": [1.654, 1.669, 1.7, 1.679, 1.686]}, "barrier_eV": [0.145, 0.184, 0.206, 0.162, 0.106]}, "uniaxial_stress_along_[1 0 0]_unless_another_is_named": {"strain_%": [-1.0, 0.0, 1.0], "stress_GPa": [-3.49, 0.0, 3.43], "volume_change_per_unit_strain": 0.39, "lowest_form": {"mean_distance_from_He_to_its_3_nearest_Rh_Å": [1.787, 1.789, 1.792]}, "saddle": {"direction": ["[0 1 0]", null, "[1 0 0]"], "mean_distance_from_He_to_its_2_nearest_Rh_Å": [1.684, 1.7, 1.692]}, "barrier_eV": [0.202, 0.206, 0.193]}}, "run_times": ["PBEsol relaxation and search for lower states of the perfect supercell, in the DFT code (108 atoms): 56 s on 32 vCPUs (AMD EPYC).", "PBEsol relaxation and search for lower states, in the DFT code (109 atoms): 519 s on 32 vCPUs (AMD EPYC 9755).", "PBEsol relaxations and searches for lower states under strain of the perfect supercell, in the DFT code, 6 runs (108 atoms): 118 to 428 s each on 32 vCPUs (AMD EPYC).", "PBEsol relaxations and searches for lower states under strain, in the DFT code, 3 runs (109 atoms): 457 to 2,481 s each on 32 vCPUs (AMD EPYC, AMD EPYC 9755, Intel Xeon).", "PBEsol saddle search, in the DFT code (109 atoms): 1,134 s on 32 vCPUs (AMD EPYC 9755).", "PBEsol saddle search and search for lower states, in the DFT code (109 atoms): 747 s on 32 vCPUs (AMD EPYC 9755).", "PBEsol saddle searches and searches for lower states under strain, in the DFT code, 3 runs (109 atoms): 1,476 to 9,502 s each on 32 vCPUs (AMD EPYC 9755).", "r²SCAN relaxation and search for lower states of the perfect supercell, in the DFT code (108 atoms): 114 s on 32 vCPUs (AMD EPYC).", "r²SCAN relaxation and search for lower states, in the DFT code (109 atoms): 657 s on 32 vCPUs (Intel Xeon).", "r²SCAN saddle search and search for lower states, in the DFT code (109 atoms): 752 s on 32 vCPUs (Intel Xeon).", "RPBE relaxation and search for lower states of the perfect supercell, in the DFT code (108 atoms): 70 s on 32 vCPUs (AMD EPYC).", "RPBE relaxation and search for lower states, in the DFT code (109 atoms): 274 s on 32 vCPUs (Intel Xeon).", "RPBE saddle search and search for lower states, in the DFT code (109 atoms): 334 s on 32 vCPUs (AMD EPYC)."]}